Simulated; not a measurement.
{"formula": "K3Au3Bi2", "space_group": "R-3m", "property": "electric field gradients and quadrupole couplings", "method": {"name": "r²SCAN+rVV10", "program": "dft", "known_error": "These runs use's own PAW data, which differ from the ground state's."}, "notes": ["Spin–orbit coupling is left out, which can move the gradients at and beside Au and Bi. In our tests it moved some heavy elements' by next to nothing, and Bi's in Bi₂Se₃ by over half.", "The remaining notes are on the crystal's structure and ground state.", "The ground state's two gaps alone don't show whether spin–orbit coupling has inverted the bands.", "Without spin–orbit coupling, the gap in r²SCAN+rVV10 of a compound of Pb, Bi or Po can be far wider than the real one, as it is in PbTe and Bi₂Te₃.", "With spin–orbit coupling a gap in r²SCAN+rVV10 is usually too narrow, unless the bands are inverted, so it needn't be nearer the real one than the gap without."], "structure": {"cell": {"a": 6.153, "c": 21.991}, "sites": [["K", "3a", 0, 0, 0], ["K", "6c", 0, 0, 0.4231], ["Au", "9d", 0.5, 0, 0.5], ["Bi", "6c", 0, 0, 0.2637]], "relaxed_in": "r²SCAN+rVV10", "starting_structure": "a calculated one, made by putting other elements into a structure from the Materials Project or the Crystallography Open Database and relaxing it with the learned potential PET-OMat"}, "values": {"sites": {"K1": {"Vzz_1e21_V_per_m2": -0.33, "asymmetry": 0.0, "isotope": "39K", "quadrupole_coupling_size_MHz": 0.484, "highest_NQR_line_MHz": 0.242}, "K2": {"Vzz_1e21_V_per_m2": 2.13, "asymmetry": 0.0, "isotope": "39K", "quadrupole_coupling_size_MHz": 3.1, "highest_NQR_line_MHz": 1.55}, "Au": {"Vzz_1e21_V_per_m2": -33.0, "asymmetry": 0.36, "isotope": "197Au", "quadrupole_coupling_size_MHz": 437, "highest_NQR_line_MHz": 223}, "Bi": {"Vzz_1e21_V_per_m2": 21.5, "asymmetry": 0.0, "Vzz_axis": "along c", "isotope": "209Bi", "quadrupole_coupling_size_MHz": 219, "highest_NQR_line_MHz": 36.5}}}, "ground_state": {"method": "r²SCAN+rVV10", "program": "dft", "energy_above_hull_meV_per_atom": 0, "magnetic_order": "none"}, "notes_on_the_results": {"notes": ["The gradients are for atoms at rest. Vzz is the tensor's principal value of largest size. A coupling is the size of eQVzz/h, for the isotope's tabulated quadrupole moment Q (Stone, IAEA, INDC(NDS)-0833, 2021, and for Bi arXiv:2503.19488). A site's number counts its element's sites in the structure's order.", "By Löwdin's projections in the DFT code, Bi's p orbital along the axis of Vzz holds 1.28 electrons, and the two across it 1.43 each on average. These counts move charge from anions to cations, so they compare only between sites with like neighbours, and to about 0.03 electron. In our tests an imbalance of under 0.2 electron followed the gradient poorly.", "The gradient at Au is less sure than the known error says. Those of linear gold(I) were 11 to 38% too small, and those of square-planar gold(III) up to 1.9 mm/s off, most of all where the measured one is near zero."]}, "run_times": {"this_property": ["r²SCAN+rVV10 single point with electric field gradients (8 atoms, 196 k-points): 25 s on 4 vCPUs (Intel Xeon).", "r²SCAN+rVV10 single point (8 atoms, 196 k-points): 17 s on 4 vCPUs (Intel Xeon).", "Together these used 2.8 vCPU-minutes."]}}